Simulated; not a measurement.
{"formula": "InSe", "space_group": "Pnnm", "property": "Bader charges", "method": {"name": "r²SCAN+rVV10, with Bader's analysis of the density", "program": "our DFT code", "known_error": "In our tests on over 100 crystals, our DFT code's and VASP's mean charges of an element differed by 0.01 e in the median, and by about 0.3 e at most, in perchlorates, where our DFT code's match a calculation with all the electrons."}, "notes": ["A Bader charge is not an oxidation state: in a salt it's usually smaller, and in an alloy it also counts how the atoms share the space.", "Our own script averages the atoms' charges, and gives any maximum of the density on a bond between two like atoms of a non-metal or metalloid to those atoms."], "caution": "The crystal's structure or ground state is in some doubt; see the notes after the results.", "structure": {"cell": {"a": 4.604, "b": 11.074, "c": 4.125}, "sites": [["In", "4g", 0.114, 0.1176, 0], ["Se", "4g", 0.016, 0.6497, 0]], "relaxed_in": "r²SCAN+rVV10", "starting_structure": "a calculated one from the Alexandria database"}, "values": {"mean_charges_e": {"In": 0.84, "Se": -0.84}, "mean_basin_volumes_Å3": {"In": 22.3, "Se": 30.2}}, "ground_state": {"method": "r²SCAN+rVV10", "program": "our DFT code", "energy_above_hull_meV_per_atom": 16, "magnetic_order": "none"}, "notes_on_the_results": {"notes": ["The remaining notes are on the crystal's structure and ground state.", "The crystal lies 16 meV per atom above another structure of this formula, one from the Materials Project in space group R3m.", "At its size, the gap in r²SCAN+rVV10 is typically 20 to 40% too narrow, by our tests, and can be under half the real one."]}, "run_times": {"this_property": ["Our DFT code, r²SCAN+rVV10 single point with Bader charges (8 atoms, 192 k-points): 48 s on 4 vCPUs (Intel Xeon)."]}}